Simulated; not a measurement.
{"formula": "Ta5FeRu4", "space_group": "P4/mmm", "property": "magnetic moments under pressure", "method": {"name": "r²SCAN, from cells of slightly less and more volume with the shape and atoms relaxed, at 0 K", "program": "dft", "known_error": "In our tests of r²SCAN on three strongly magnetic metals, the net moment's fall with pressure was within 12% of the measured one in two of them, but three times too small in YFe₂, and in 29 crystals whose d ln m/d ln V was 1 or more, another meta-GGA found no magnetic order in half, and typically differed by a factor of two in the rest."}, "notes": ["The values leave out spin–orbit coupling.", "The remaining notes are on the crystal's structure and ground state.", "r²SCAN puts the magnetic metals Cr, Fe and Co too low in energy beside many of their compounds, so one that has been made can seem unstable, most of all where that element is among its competing phases.", "r²SCAN can give a metal moments that are too large, or that the real one lacks, and can choose the wrong order."], "structure": {"cell": {"a": 3.074, "c": 16.428}, "sites": [["Ta", "1a", 0, 0, 0], ["Ta", "2g", 0, 0, 0.2052], ["Ta", "2g", 0, 0, 0.4075], ["Fe", "1d", 0.5, 0.5, 0.5], ["Ru", "2h", 0.5, 0.5, 0.1119], ["Ru", "2h", 0.5, 0.5, 0.3044]], "relaxed_in": "r²SCAN", "starting_structure": "a calculated one from the Alexandria database"}, "values": {"log_moment_slope_with_log_volume": 1.05, "hydrostatic_bulk_modulus_GPa": 250}, "ground_state": {"method": "r²SCAN", "program": "dft", "energy_above_hull_meV_per_atom": 49, "magnetic_order": "ferromagnetic"}, "notes_on_the_results": {"notes": ["With 2% less and more volume (steps of 0.02 in ln V), and the shape and atoms relaxed, in the same magnetic order, the pressure changes by +5.22 and −4.77 GPa, which is a bulk modulus of 250 GPa. Each 1% of volume changes a by 0.32% and c by 0.36%.", "The integral of the spin density's size, which is 0.32 μB per atom, changes by −2.11% when squeezed and by +2.08% when stretched, so d ln m/d ln V is 1.05. The net moment changes by −0.066 and +0.066 μB per formula unit."]}, "run_times": {"this_property": ["r²SCAN relaxation in a fixed cell, 5 runs (10 atoms, 576 k-points, spin-polarised): from 29 s (4 steps) to 45 s (5 steps) on 16 vCPUs, summing to 2.8 min."]}}